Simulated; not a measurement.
{"formula": "Zn2Si2As3P", "space_group": "C2", "property": "vacancy", "of": {"defect": "Si vacancy", "ends_as": "As on Si's site beside a vacancy of As", "charge": 0}, "method": {"name": "r²SCAN supercell, relaxed in a fixed cell", "program": "dft", "known_error": "In 25 pure metals the vacancy's energy was 0.3 eV from the measured one on average and up to 1.1 eV off, and five vacancies other than O's in compounds with a gap were 0.2 to 1.1 eV too low; no alloy or metallic compound was checked, and of magnetic compounds only two oxides, whose O vacancies were 0.3 and 0.9 eV too high."}, "notes": ["It is in a supercell of 64 atoms that repeats every 11.1 Å.", "In the compound the chemical potential of Si is at most its element's, and wherever it is lower, the vacancy costs less by as much.", "Only the neutral defect was calculated, though in a crystal with a gap a charged one may cost less.", "The remaining notes are on the crystal's structure and ground state.", "The gap in r²SCAN is typically 20 to 30% too narrow, by our tests."], "caution": "Some of these results are doubtful; see the notes after them.", "values": {"formation_energy_with_its_atom_put_in_its_element_eV": 2.78, "element_as": "Si (space group Fd-3m)", "change_of_net_moment_muB": 0.0}, "structure": {"cell": {"a": 12.112, "b": 5.557, "c": 5.537, "beta": 116.85}, "sites": [["Zn", "4c", 0.1212, 0, 0.8621], ["Si", "4c", 0.1232, 0.514, 0.3786], ["As", "2a", 0, 0.2726, 0], ["As", "4c", 0.2499, 0.7599, 0.2611], ["P", "2b", 0, 0.74, 0.5]], "relaxed_in": "r²SCAN", "starting_structure": "a calculated one from the Materials Project"}, "ground_state": {"method": "r²SCAN", "program": "dft", "energy_above_hull_meV_per_atom": 4, "magnetic_order": "none"}, "notes_on_the_results": {"notes": ["With no atom moved, it would take 4.10 eV in a run without spin, and perhaps far less with spin.", "Relaxing moves the nearest atoms: 1 P by 0.09 Å outwards; 3 As by up to 2.08 Å inwards. One As atom moves into the empty site and leaves its own, so the defect is an antisite beside a vacancy of As. The distances that shorten by 0.4 Å or more, to under 3.6 Å, are 2 As–As from 3.84 to 2.48 Å and 1 As–P from 3.80 to 2.36 Å.", "The crystal's gap in r²SCAN is 1.43 eV, and the vacancy leaves no level deep in it, and no free electrons or holes.", "A learned potential (PET-OMat) gave DFT its first guess, and found no other low minimum by pushing the atoms around this vacancy. Ten further starting structures for DFT had a new bond or two between the vacancy's anions, or one anion moved into the empty site. One of the second kind gave the lowest form. Also relaxed: the same site from a starting structure with an anion in the empty site, 0.06 eV higher (its largest move is As's 2.13 Å and its shortest new contact is As–P at 2.37 Å); the same site from a starting structure with an anion in the empty site, 0.34 eV higher (its largest move is P's 2.21 Å and its shortest new contact is As–P at 2.34 Å); the same site from its first guess, 0.83 eV higher (its largest move is As's 0.56 Å and its shortest new contact is As–As at 2.73 Å); the same site from a starting structure with bonded anions, 1.00 eV higher."]}, "run_times": {"this_property": ["The learned potential PET-OMat, relaxations of a supercell with a vacancy (63 atoms, 1 defect position): 31 s on 16 vCPUs (AMD EPYC).", "r²SCAN relaxation in a fixed cell, 19 runs (4 k-points): from 14 s (64 atoms, 5 steps) to 1.7 min (63 atoms, spin-polarised, 6 steps) on 16 vCPUs, summing to 18 min.", "r²SCAN single point, 40 runs (63 atoms): from 14 s (4 k-points, spin-polarised) to 85 s (16 k-points) on 16 vCPUs, summing to 25 min.", "r²SCAN single point, 2 runs (8 atoms): 6 s (32 k-points) and 26 s (128 k-points) on 4 vCPUs (Intel Xeon).", "Together these used 11 vCPU-hours.", "Its runs, timed or not, include those on the perfect crystal, but not any shared ones behind its element's energy."]}}